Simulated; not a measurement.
{"formula": "Ni2HfSi", "space_group": "P6_3/mmc", "property": "electron–phonon coupling and superconductivity", "method": {"name": "An attempt at harmonic phonons and their coupling to the electrons by linear response in r²SCAN, without spin–orbit coupling, and then at the isotropic Eliashberg equations, with an assumed μ* of 0.13, the conventional value (arXiv:cond-mat/9604124), which we take at the phonons' root mean square energy", "program": "dft", "known_error": "In our tests on 39 superconductors it gave 0.3 to 5.5 times the measured transition temperature, and typically 1.3 times, on 20 its λ was typically 1.5 times the value inferred from experiment, and a few metals that hardly superconduct, or don't, got transitions of up to 12 K."}, "notes": ["The DFT code relaxed the crystal again in r²SCAN, where its volume is the same. Linear response gave its harmonic phonons and their coupling to the electrons, on a mesh that stands for a supercell 12 Å wide. The electrons' smearing of 0.4 eV, with which the phonons were calculated, can hide a weak charge-density wave. For the sums over the Fermi surface, the phonons and their coupling were interpolated onto a much denser mesh.", "In our test, V and two compounds of Ni got three to five times their measured transitions, and other crystals that are rich in V, Cr or Ni may too."], "caution": "Some of these results are doubtful; see the notes after them.", "values": {"electron_phonon_coupling_lambda": null, "superconducting_temperature_K": null}, "structure": {"cell": {"a": 3.933, "c": 8.043}, "sites": [["Ni", "4f", "1/3", "2/3", 0.5814], ["Hf", "2c", "1/3", "2/3", 0.25], ["Si", "2a", 0, 0, 0]], "relaxed_in": "r²SCAN", "starting_structure": "a calculated one from the Alexandria database"}, "ground_state": {"method": "r²SCAN", "program": "dft", "energy_above_hull_meV_per_atom": 44, "magnetic_order": "ferromagnetic", "kind_of_order_is_decided_in_this_method": false}, "notes_on_the_results": {"notes": ["No value is given. The ground state has moments, which a run in PBEsol didn't keep, and this calculation is of the crystal without them.", "The run's numbers follow all the same. They may be far off.", "Coupling: λ = 0.38, with 0.77 states per eV per atom at r²SCAN's Fermi level. The density of states is averaged over much less than 0.1 eV, and a mean over that range differs from it. The phonons that couple have a logarithmic mean of 22.5 meV and a root mean square of 25.9 meV, so λ⟨ω²⟩ = 253 meV². That product goes inversely as the mass of the atoms that move, so it weighs light atoms most, and compares the strength of scattering only between crystals of like masses. The highest phonon is 47.8 meV.", "Phonons under 24.7 meV give half of λ. By wavevector, the 44% of the zone that couples most strongly gives half. The three lowest of the 24 branches give 13%. By the atoms that move, Ni gives 0.21, Hf gives 0.10 and Si gives 0.07.", "Transition: the isotropic Eliashberg equations give 0.26 K with an assumed repulsion of μ* = 0.13 at the phonons' root mean square energy, 0.70 K with 0.10 and none down to 0.1 K with 0.16. McMillan's formula gives 0.30 K, and Allen and Dynes's 0.30 K.", "The anisotropic equations, which let the gap vary over the Fermi surface as it can in a clean crystal, and follow the density of states away from the Fermi level, give 0.37 K. At a quarter of that temperature, the middle 90% of the states at the Fermi level have gaps of 0.027 to 0.064 meV, a spread of 69% of their mean. With a transition under 1 K, that spread is unsure, and isn't among the values.", "The coupling makes the electrons 1 + λ = 1.38 times as heavy, and with that their heat capacity over the temperature is γ = 10.02 mJ/(mol K²) per formula unit. The bands alone give a plasma energy of E = 3.8 eV and a Fermi speed of v = 0.31 × 10⁶ m/s, in the mean over directions. Without defects, the London penetration depth is then ħc√(1 + λ)/E = 61 nm. Mitrović's fit gives a superconducting gap of Δ = 0.0393 meV for the isotropic transition, and so a coherence length of ħv/(πΔ(1 + λ)) = 1200 nm.", "With an eighth of the points on the mesh for the Fermi surface, λ comes out 1% higher, and the transition within 0.1 K. The full mesh's density of states is within 3% of the converged one. The phonons' own mesh wasn't refined. At q = (0.5, 0, 0) and q = (0.5, 0, 0.5) in the reciprocal axes of the cell that is given, where a distortion would double the primitive cell, the phonons are merely interpolated, so an instability there could be missed.", "The Fermi level lies on a narrow peak, where the density of states is 33% above its mean over about 0.2 eV either way. The smeared phonons don't feel that peak, and scattering would wash it out, so λ may be too high. Spin fluctuations are left out, and if they are strong here they would lower the transition, or remove it.", "The remaining notes are on the crystal's structure and ground state.", "The magnetic order is undecided, since the lowest states are too close to rank with confidence. DFT often gives a metal weak moments that the real one lacks, so this one's may not be real."]}, "run_times": {"this_property": ["r²SCAN single point, 2 runs (8 atoms): 7 s (108 k-points) and 16 s (1,014 k-points) on 4 vCPUs (Intel Xeon).", "r²SCAN relaxation (8 atoms, 500 k-points, 4 steps): 17 s on 4 vCPUs (Intel Xeon).", "r²SCAN DFPT electron–phonon coupling with its ground state, Boltzmann resistivity and Eliashberg equations (8 atoms, 486 k-points, 18-point q-mesh, 9,216-point fine k- and q-mesh): 22 min on 60 vCPUs (Intel Xeon).", "Together these used 22 vCPU-hours."]}}